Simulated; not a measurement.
{"formula": "Gd2Co3Si5", "space_group": "Ibam", "property": "altermagnetism and spin splitting", "method": {"name": "r²SCAN", "program": "dft", "known_error": "Its classing of a given order agreed with a second analysis for all 137 antiferromagnets in our tests, so it is as sure as the calculated order and structure."}, "notes": ["These values belong to the calculated collinear order, which may well not be the real one, and another order would have others.", "The remaining notes are on the crystal's structure and ground state.", "r²SCAN puts the magnetic metals Cr, Fe and Co too low in energy beside many of their compounds, so one that has been made can seem unstable, most of all where that element is among its competing phases.", "r²SCAN can give a metal moments that are too large, or that the real one lacks, and can choose the wrong order."], "caution": "The crystal's structure or ground state is in some doubt; see the notes after the results.", "structure": {"cell": {"a": 9.497, "b": 11.284, "c": 5.545}, "sites": [["Gd", "8j", 0.2345, 0.3669, 0], ["Co", "4a", 0, 0, 0.25], ["Co", "8j", 0.1088, 0.6374, 0], ["Si", "4b", 0.5, 0, 0.25], ["Si", "8g", 0, 0.2286, 0.25], ["Si", "8j", 0.1553, 0.1009, 0]], "relaxed_in": "r²SCAN", "starting_structure": "a calculated one from the Open Quantum Materials Database"}, "values": {"is_altermagnet": false, "largest_spin_moment_within_a_sphere_μB": 7.03, "best_other_order_less_best_altermagnet_meV_per_magnetic_atom": -21}, "ground_state": {"method": "r²SCAN", "program": "dft", "energy_above_hull_meV_per_atom": 6, "magnetic_order": "antiferromagnetic", "kind_of_order_is_decided_in_this_method": false}, "notes_on_the_results": {"notes": ["In the calculated order, Co spins are parallel out to 5.55 Å, and opposed in all of the Co1–Co1 pairs at 7.37 Å and in all at 7.88 Å. In the calculated order, Gd spins are opposed in all of the Gd–Gd pairs at 3.84 Å and in none at 4.09 Å. An element's sites are numbered as they come in the structure. The real crystal's pattern can be another.", "It isn't an altermagnet, since a translation takes one spin's atoms to the other's, which makes the two spins' bands the same at every k-point. Of the orders that were searched, the best altermagnet lies 21 meV per magnetic atom higher. That compares the best order of each sort on the structure and k-points of the search's rougher runs, and so leaves out what each gains by relaxing.", "The remaining notes are on the crystal's structure and ground state.", "The crystal lies 6 meV per atom above another structure of this formula, one built by analogy with a form of Tb₂Co₃Si₅, in space group C2/c.", "The magnetic order is undecided, since the lowest states are too close to rank with confidence."]}}